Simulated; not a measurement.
{"formula": "LiTlCa2Cl6", "space_group": "R3", "property": "spin–orbit splittings at the band edges", "method": {"name": "r²SCAN with spin–orbit coupling", "program": "dft", "known_error": "In our tests on 11 semiconductors with no atom heavier than tellurium, r²SCAN's split-off energies were typically 5% under the measured ones (in Carrier and Wei, arXiv:cond-mat/0403409), while its gaps are usually too narrow, and its spin splittings have had only one test against measurement (Sakano et al., arXiv:1205.3005)."}, "notes": ["The bands, and so the gap, were made self-consistent with spin–orbit coupling, with no atom moved.", "Coordinates of k are in the reciprocal axes of the conventional cell.", "The remaining notes are on the crystal's structure and ground state.", "Without spin–orbit coupling, the gap in r²SCAN+rVV10 of a halide of Tl or Pb is typically about 10% too narrow.", "With spin–orbit coupling a gap in r²SCAN+rVV10 is usually too narrow, so it needn't be nearer the real one than the gap without."], "values": {"r²SCAN_gap_without_the_coupling_eV": 4.61, "r²SCAN_gap_with_the_coupling_eV": 4.35, "valence_top_at": "near k = (0, 0.17, 1.46)", "conduction_bottom_at": "near k = (0.06, 0.06, 1.5)", "valence_spin_splitting_meV": 6, "conduction_spin_splitting_meV": 68, "conduction_spin_splitting_coefficient_α_eV_Å": 0.35}, "structure": {"cell": {"a": 7.03, "c": 18.671}, "sites": [["Li", "3a", 0, 0, 0], ["Tl", "3a", 0, 0, 0.4654], ["Ca", "3a", 0, 0, 0.1939], ["Ca", "3a", 0, 0, 0.6786], ["Cl", "9b", 0.0063, 0.34, 0.2649], ["Cl", "9b", 0.0949, 0.7414, 0.7593]], "relaxed_in": "r²SCAN+rVV10", "starting_structure": "a calculated one from the Alexandria database"}, "ground_state": {"method": "r²SCAN+rVV10", "program": "dft", "energy_above_hull_meV_per_atom": 55, "magnetic_order": "none"}, "notes_on_the_results": {"notes": ["Without the coupling, neither edge is a threefold level that lies clear of the other bands, so no split-off energy is given.", "Spins at the valence edge: the band's two branches lie 5.8 meV apart. The edge lies 0.173 Å⁻¹ from the zone-boundary point k = (0, 0, 1.5), where time reversal makes them meet, and 13 meV higher than the band there. That is more than the splitting, so the edge has been moved by something else, and no linear coefficient describes it.", "Spins at the conduction edge: the band's two branches lie 68 meV apart. The edge lies 0.099 Å⁻¹ from the zone-boundary point k = (0, 0, 1.5), where time reversal makes them meet, and 13 meV lower than the band there. Near that point they part by 2αk, with a linear coefficient α of 0.35 eV Å across [0 0 1] and next to nothing along it. The spins circle round the point at right angles to k, in Rashba's pattern. Their component along any one axis makes up at most 50% of their squared length, with each direction of k weighted by its splitting squared. Rashba's pattern makes up 95% of the spins' squared length, with the same weights."]}, "run_times": {"this_property": ["r²SCAN single point, 2 runs (10 atoms): 10 s (50 k-points) and 18 s (162 k-points) on 4 vCPUs (Intel Xeon).", "r²SCAN single point with band energies, 2 runs (10 atoms, 50 k-points): 15 s (bands at 18 k-points) and 23 s (bands at 41 k-points) on 4 vCPUs (Intel Xeon).", "r²SCAN+SOC single point with band energies (10 atoms, 50 k-points, with a search for the band edges over many further k-points): 22 s on 16 vCPUs (Intel Xeon).", "Together these used 10 vCPU-minutes."]}}